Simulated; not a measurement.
{"formula": "Cs4RbPu3O12", "space_group": "I4/mmm", "property": "relaxed structure and formation energy", "method": {"name": "r²SCAN", "program": "dft", "known_error": "On compounds of Pa to Cm in our tests, with or without rVV10, it missed over 50 measured formation enthalpies by 0.07 to 0.08 eV per atom and 147 volumes by 2.2% on average."}, "notes": ["A learned potential took the relaxation's first steps, and DFT finished it. No distortion of lower symmetry was looked for, except any that an order of spins or orbitals brings, so the crystal may be unstable against one.", "The values with spin–orbit coupling rest on a further run, with no atom moved and the spins started along c. All the others leave it out. With Pa to Cm we haven't tested the coupling's effect on the formation energy against measurement, and it can differ much between functionals and between programs.", "The hull is built from a list of measured and predicted phases of these elements, in the same method. Most of those were relaxed by a learned potential and then loosely by DFT, which in a few left the potential's cell as it was.", "In our tests the cohesive energies of Th to Cm missed by up to 1 eV per atom.", "The density takes Pu's mass number as 244.", "A label such as Pu1 counts that element's sites, in the structure's order.", "The formation energy is relative to bcc Cs, bcc Rb, distorted δ-Pu (not its usual form, antiferromagnetic in r²SCAN, unlike the real metal) and O₂ molecules.", "Our list of phases has no other structure of this formula, so none was compared.", "A partly filled 5f shell has several states in r²SCAN, and a calculation can end in one that is up to 0.1 eV per atom above the lowest, with another gap and another ranking of the magnetic orders. An order of the 5f electrons can distort a crystal far more here than it really does: in our tests it strained a cubic one by 3.5%.", "The moments on plutonium are the spins alone, without the orbital moment, which opposes the spin and is usually as large or larger. The real moments on plutonium, and their order, may be quite different, or they may vanish.", "Plutonium has no stable isotope, so this crystal is radioactive.", "With spin–orbit coupling a gap in r²SCAN is usually too narrow, so it needn't be nearer the real one than the gap without.", "r²SCAN can choose the wrong magnetic order, or give one to a crystal that really has none."], "caution": "Some of these results are doubtful; see the notes after them.", "values": {"formation_energy_eV_per_atom": -2.437, "energy_above_hull_meV_per_atom": 10, "cohesive_energy_eV_per_atom": 4.8, "band_gap_eV": 0.41, "gap_is_direct": false, "least_direct_gap_eV": 0.65, "density_g_per_cm3": 7.09, "volume_Å3_per_atom": 18.04, "magnetic_order": "ferrimagnetic", "kind_of_order_is_decided_in_this_method": true, "net_moment_μB_per_formula_unit": 3.0, "formation_energy_with_spin_orbit_eV_per_atom": -2.502, "band_gap_with_spin_orbit_eV": 0.3, "dimensions_of_bonding": 3, "is_polar": false, "nearest_neighbours_Å": {"Pu–O": 1.81, "Rb–O": 2.65, "Cs–O": 3.17}, "neighbours": {"Cs": "12 O (4 at 3.17, 2 at 3.18 and 6 at 3.20 Å) [CsO₁₂ cuboctahedron]", "Rb": "6 O (2 at 2.65 and 4 at 2.68 Å) [RbO₆ octahedron]", "Pu1": "6 O (2 at 1.83 and 4 at 2.15 Å, the nearest two 180° apart) [PuO₆ octahedron, uneven bonds]", "Pu2": "6 O (2 at 1.81, 2 at 2.24 and 2 at 2.34 Å, the nearest two 180° apart) [PuO₆ octahedron, uneven bonds]", "O1 and O4": "2 Pu at 2.15 to 2.34 Å (180° apart) and 4 Cs at 3.17 to 3.18 Å", "O2 and O3": "1 Pu at 1.81 to 1.83 Å, 1 Rb at 2.65 to 2.68 Å and 4 Cs at 3.20 Å"}, "shortest_distances_of_other_pairs_Å": {"Cs–Rb": 3.88, "Cs–Pu": 3.88}, "lowest_mixture_of_other_formulas": [{"formula": "Cs2PuO4", "space_group": "I4/mmm", "share_of_atoms": 0.525, "formation_energy_eV_per_atom": -2.454, "structure_is_from": "the Materials Project"}, {"formula": "CsPuO4", "space_group": "P2_1/c", "share_of_atoms": 0.225, "formation_energy_eV_per_atom": -2.418, "structure_is_by_analogy": true}, {"formula": "Rb2Pu2O7", "space_group": "P-1", "share_of_atoms": 0.138, "formation_energy_eV_per_atom": -2.613, "structure_is_by_analogy": true}, {"formula": "CsRb2PuO5", "space_group": "Immm", "share_of_atoms": 0.113, "formation_energy_eV_per_atom": -2.261, "structure_is_from": "Alexandria"}], "energy_above_that_mixture_meV_per_atom": 10}, "structure": {"cell": {"a": 8.982, "c": 8.944}, "sites": [["Cs", "8f", 0.25, 0.25, 0.25], ["Rb", "2a", 0, 0, 0], ["Pu", "2b", 0, 0, 0.5], ["Pu", "4c", 0, 0.5, 0], ["O", "4d", 0, 0.5, 0.25], ["O", "4e", 0, 0, 0.2959], ["O", "8i", 0.2987, 0, 0], ["O", "8j", 0.2607, 0.5, 0]], "relaxed_in": "r²SCAN", "before_relaxation": {"source": "a calculated one from the Alexandria database", "space_group": "Im-3m", "cell": {"a": 9.055}, "sites": [["Cs", "8c", 0.25, 0.25, 0.25], ["Rb", "2a", 0, 0, 0], ["Pu", "6b", 0, 0.5, 0.5], ["O", "12d", 0.25, 0, 0.5], ["O", "12e", 0.296, 0, 0]]}}, "notes_on_the_results": {"notes": ["The crystal's relaxation began in space group Im-3m with 20 atoms in the primitive cell, and didn't keep that symmetry.", "Through its 6 O, each Pu shares corners with 4 Pu (Pu–O–Pu 180°). That count leaves out Cs and Rb.", "The starting structure's symmetry leaves electrons in a partly filled degenerate level, so strains that split it were tried too, and led to this state.", "Spin–orbit coupling, which the search of orders leaves out, splits an f shell's levels by itself, so the real crystal may gain nothing by distorting.", "The band gap is indirect, from the zone-boundary point k = (0.5, 0.5, 0.5) to Γ. Both edges of the gap belong to the majority spin. The least direct gap within one spin lies at a point near k = (0, 0, 0.25). r²SCAN puts the filled 5f levels of plutonium too high and the empty ones too low, so the real gap may be much wider than r²SCAN's, as it was by 1.5 to 2 eV in our tests of three dioxides. Here k is in the reciprocal axes of the conventional cell.", "Spin–orbit coupling changes the gap by at most a third, and on average narrows the direct gaps by under a third of the least one, so the bands are taken not to be inverted by it."]}, "run_times": {"relaxation_and_ground_state": ["The learned potential PET-OMat, first guess at the structure, which DFT may not use (20 atoms): 12 s on 4 vCPUs (AMD EPYC).", "r²SCAN single point, 16 runs (20 atoms): from 17 s (4×4×4 k-mesh, light settings) to 4.0 min (4×4×4 k-mesh, spin-polarised, light settings) on 4 vCPUs (Intel Xeon), summing to 18 min.", "r²SCAN single point, 25 runs (spin-polarised): from 9 s to 2.0 min (both of those: 40 atoms, 32 k-points, light settings) on 16 vCPUs, summing to 20 min.", "r²SCAN relaxation, 5 runs (spin-polarised): from 27 s (20 atoms, 5×5×5 k-mesh, 5 steps) to 13 min (40 atoms, 63 k-points, 9 steps) on 16 vCPUs, summing to 23 min.", "r²SCAN single point with band energies, 3 runs (20 atoms, spin-polarised): from 14 s (32 k-points, bands at 15 k-points) to 75 s (108 k-points, bands at 72 k-points) on 16 vCPUs, summing to 2.2 min.", "r²SCAN+SOC single point with band energies, 2 runs (20 atoms, 32 k-points): 4.5 min (bands at 15 k-points) and 4.8 min (with a search for the band edges over many further k-points) on 16 vCPUs.", "Together these used 16 vCPU-hours."]}}